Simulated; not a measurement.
{"formula": "SrMoO4", "space_group": "Cmcm", "property": "dielectric response", "method": {"name": "r²SCAN perturbation theory, at 0 K", "program": "dft", "known_error": "In our tests against measurements, in r²SCAN, electronic permittivities under 5, in transition metals' compounds, were typically 10% off (4 crystals), and static ones under 20 were 4% off (85, mostly measured at room temperature)."}, "notes": ["The indices and the reflectance, at normal incidence, hold well below the gap and above the vibrations, and the polarisability is by Clausius and Mossotti's relation. A single permittivity is a mean over directions, and the single index and the reflectance follow from the mean electronic permittivity. The principal indices are listed lowest first, and the birefringence is their spread.", "Tensors have x along a and y in the plane of a and b, and a Born tensor is that of the atom at its site's listed position, with a row for each direction of the field. An element's sites are numbered in the structure's order.", "The listed frequencies are harmonic, at Γ and transverse, with each degenerate set given once. Stability away from Γ wasn't calculated.", "The remaining notes are on the crystal's structure and ground state.", "In a wide-gap oxide of Ti, V, Nb, Ta, Mo or W, the gap in r²SCAN is typically 0 to 15% below the measured edge of absorption, by our tests."], "structure": {"cell": {"a": 7.632, "b": 6.79, "c": 7.669}, "sites": [["Sr", "4c", 0, 0.1236, 0.25], ["Mo", "4c", 0, 0.6313, 0.25], ["O", "8f", 0, 0.2106, 0.5669], ["O", "8g", 0.1847, 0.474, 0.25]], "relaxed_in": "r²SCAN", "starting_structure": "a calculated one from the Open Quantum Materials Database"}, "values": {"static_permittivity": 6.91, "electronic_permittivity": 3.07, "ionic_permittivity": 3.84, "refractive_index": 1.75, "principal_refractive_indices": [1.725, 1.731, 1.801], "birefringence": 0.076, "reflectance_below_the_gap": 0.075, "electronic_polarisability_Å3_per_formula_unit": 9.69, "static_permittivity_tensor": [[6.95, 0, 0], [0, 7.78, 0], [0, 0, 5.99]], "electronic_permittivity_tensor": [[2.97, 0, 0], [0, 3.24, 0], [0, 0, 2.99]], "born_charges_e": [{"site": "Sr", "mean": 2.7, "tensor": [[2.51, 0, 0], [0, 2.94, 0], [0, 0, 2.66]]}, {"site": "Mo", "mean": 3.77, "tensor": [[3.56, 0, 0], [0, 4.12, 0], [0, 0, 3.64]]}, {"site": "O1", "mean": -1.69, "tensor": [[-0.74, 0, 0], [0, -1.84, -0.79], [0, -1.04, -2.48]]}, {"site": "O2", "mean": -1.55, "tensor": [[-2.29, 0.78, 0], [0.88, -1.69, 0], [0, 0, -0.67]]}], "infrared_active_frequencies_cm-1": [130, 142, 174, 189, 210, 292, 333, 347, 382, 825, 834, 853, 923], "permittivity_that_each_adds": [0.9, 0.49, 1.16, 0.11, 0.19, 0.06, 0.12, 0.0, 0.16, 0.25, 0.19, 0.19, 0.01], "other_optical_frequencies_cm-1": [33, 81, 93, 111, 136, 162, 170, 171, 174, 209, 286, 296, 332, 335, 346, 387, 824, 827, 872, 924], "highest_polar_longitudinal_frequency_cm-1": 946}, "measured": ["Measured on SrMoO4 (I41/a): highest zone-centre phonon 888 cm⁻¹ (spontaneous Raman).", "Measured on SrMoO4 (I41/a): highest zone-centre phonon 886 cm⁻¹ (powder, FT-Raman).", "Measured on SrMoO4 (I41/a): refractive index 1.91 (at 589 nm).", "Measured on SrMoO4 (scheelite, I41/a): refractive index 1.94 (single crystal).", "Measured on SrMoO4 (I41/a): static permittivity 9.49 (ceramic, microwave frequency)."], "ground_state": {"method": "r²SCAN", "program": "dft", "energy_above_hull_meV_per_atom": 64, "magnetic_order": "none"}, "notes_on_the_results": {"notes": ["Of the 3.84 that the ions add to the mean permittivity, 1.16 comes from the vibration at 174 cm⁻¹ (kinetic energy 64% Sr, 21% O and 15% Mo), 0.90 from that at 130 cm⁻¹ (59% Sr, 22% O and 19% Mo) and 0.49 from that at 142 cm⁻¹ (49% Sr, 30% O and 21% Mo). The polar vibrations' mean frequency, weighted by what each adds and taken over inverse squares, is 173 cm⁻¹.", "The lowest optical vibration's kinetic energy is 40% Mo, 35% Sr and 24% O, and the highest one's 100% O.", "The structure's symmetry forbids piezoelectricity.", "The remaining notes are on the crystal's structure and ground state.", "The crystal lies 64 meV per atom above another structure of this formula, one from the Materials Project in space group I4_1/a."]}, "run_times": {"this_property": ["r²SCAN DFPT Γ-point phonons, permittivity and Born charges with their ground state (12 atoms, 63 k-points, further k-points of its own for the field's response): 29 s on 16 vCPUs (Intel Xeon)."]}}